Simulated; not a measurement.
{"step": "Ta(CH3)3(NH3)Cl2* → Ta(CH3)2(NH3)Cl2* + CH3*", "face": "ε-TaN(10-11)", "about": "Part of a network of reactions for the thermal atomic layer deposition of TaN on itself. The slab was cut from the crystal at rev-vdW-DF2's lattice (a = 5.210, c = 2.913 Å), and is 9.2 Å thick, with its lowest 58% of atoms held and N outermost. In rev-vdW-DF2 it had the lowest surface energy of 12 endings with the film's own formula, of 4 low-index faces that aren't polar, each in its smallest cell. In rev-vdW-DF2's tests of this slab with Cl, CO and an adatom, a finer k-mesh than the energies' moved an energy of adsorption by up to 0.02 eV (0.7%), a wider cell (where the site was the same) by 0.006 eV (0.3%), and more held layers by 0.03 eV (1.1%), where the percentages are of those energies' mean size. Vibrations are taken on a rigid slab, so by the reduced mass the stretch of a bond to one of its N, other than H's, can be a quarter or more too low. The film is taken to be this form of the crystal, though it may grow in another, or be amorphous.", "method": "Plane-wave PAW DFT in our DFT code. rev-vdW-DF2 made the structures and vibrations, from starts that learned potentials proposed, and r²SCAN+rVV10, optB88-vdW and RPBE are single points on those structures. optB88-vdW is close kin to rev-vdW-DF2, so their agreement shows little, and RPBE has no dispersion, so it binds large fragments too weakly. A star marks what is adsorbed. Each fragment is alone in its cell on a clean face, where a film that grows is crowded and rough. Energies are electronic, with no zero-point energy unless they say so. The slab is Ta48N48, with its lowest 56 atoms held, in a cell of 1.12 nm² by 27.5 Å, with a dipole correction. Its k-mesh is 2×2 shifted for structures and 3×3 shifted for energies, which are extrapolated from a Gaussian smearing of 0.2 eV. Each energy had a search for lower electronic states. rev-vdW-DF2's also tested for a magnet, and the other methods have spin only where it found one. Wavenumbers are with the slab held still, so by the reduced mass the stretch of a bond to one of its atoms is too low, by up to about half where that atom is much the lighter. Reactants and products are each at their lowest found, and apart, from runs that aren't among those timed here. Atoms count as bonded within 1.22 times the sum of their covalent radii plus 0.1 Å, and hollows of different stacking aren't told apart.", "search": "The learned potential PET-MAD began 18 scans and 40 guesses with the bonds half made, and refined the lowest, which it also tried at 24 other places. Another learned potential climbed from 32 copies of the lowest tops. A second search began from a low pose of Ta(CH3)3(NH3)Cl2* that DFT had relaxed. DFT tried 3 of the lowest paths, and a lower one may exist. Moves between sites and conformers are taken to be faster than the step. One calculator jumped between all these structures, which is the likely cause of any warning on its trajectory's energy.", "known_errors": ["Against 15 barriers of small molecules on Ru, Rh, Ir and NiAl, derived from measurements (three are those of functionals that match molecular beams, one of them RPBE), the mean absolute error was 0.41 eV (46% of the mean size) in rev-vdW-DF2, 0.50 (55%) in r²SCAN+rVV10, 0.35 (39%) in optB88-vdW and 0.16 (18%) in RPBE. On average rev-vdW-DF2 put the 7 from the gas 0.56 eV (77%) too low, the 5 splittings on the surface 0.29 eV (31%) too low and the 3 recombinations 0.28 eV (22%) too high. In rev-vdW-DF2, 29 differences between them of over 0.2 eV (0.87 on average) were 58% off, and 86% had the right sign. So rev-vdW-DF2 missed our pass mark (0.2 eV and 25%, with differences under 50% off and 85% right in sign). RPBE met it. Trends between faces are barely tested. No measured case had a halogen, a precursor or a large ligand, or was on Mo or a silicide.", "In all 26 whole reactions that were checked against tabulated enthalpies (of metal halides, carbonyls and RuO₄), all four methods put the way from the gaseous precursor to the film too far uphill, by a mean 1.6 to 1.9 eV a molecule (47% to 57% of the mean size). Their spread doesn't show this error, and how it's shared among the steps is unknown.", "A random 162 steps were searched again on PET-MAD alone, about three times as hard and from another seed. In rev-vdW-DF2 its top was over 0.1 eV lower (about 14% of a typical barrier) in 24, and that much higher in 11. Only 10 of the lower ones were converged saddles that lead to the products, and those were at most 0.5 eV lower.", "As a test of the program alone, VASP made r²SCAN+rVV10 single points on the same structures for 1099 steps of smaller fragments without spin. Its barriers differed from our DFT code's by a mean 0.004 eV (0.6% of their mean size), and by at most 0.03."], "outcome": "The top is a saddle that was converged on DFT's forces, with a negative curvature along its mode. DFT relaxations from its two sides gave the structures before and after it. Those could stop at 0.05 eV/Å, so either may be a shelf and no true minimum.", "top_above_the_reactants_eV": {"rev-vdW-DF2": 0.66, "r²SCAN+rVV10": 0.66, "optB88-vdW": 0.65, "RPBE": 0.58, "range": "0.08 eV, 13% of their mean size (0.01 eV without RPBE)"}, "reaction_energy_eV": {"rev-vdW-DF2": -1.29, "r²SCAN+rVV10": -1.43, "optB88-vdW": -1.35, "RPBE": -1.59, "range": "0.30 eV, 21% of their mean size (0.14 eV without RPBE)", "signs": "agree"}, "rates": {"about": "By transition-state theory, at kT/h over the highest in free energy of the top and the two sides, with no tunnelling, diffusion or count of equivalent paths. Where two fragments meet, a constant is per site, and is to be multiplied by both coverages. The adsorbate's atoms vibrate harmonically on a rigid slab, with imaginary modes and those under 50 cm⁻¹ raised to that, which understates the entropy of what is loosely bound.", "°C": [200, 300, 400], "forward": {"rev-vdW-DF2_zero_point_change_to_the_top_eV": -0.06, "rev-vdW-DF2_prefactor_over_the_top_at_300_°C_per_s": "2.2e+13", "log10_rate_constant_per_s": {"rev-vdW-DF2": [6.9, 8.1, 8.9], "r²SCAN+rVV10": [6.9, 8.1, 8.9], "optB88-vdW": [7.0, 8.2, 9.0], "RPBE": [7.7, 8.8, 9.5], "range": [0.8, 0.7, 0.6], "range_without_RPBE": [0.1, 0.1, 0.1]}}, "backward": {"rev-vdW-DF2_zero_point_change_to_the_top_eV": 0.04, "rev-vdW-DF2_prefactor_over_the_top_at_300_°C_per_s": "3.1e+11", "log10_rate_constant_per_s": {"rev-vdW-DF2": [-9.6, -6.0, -3.5], "r²SCAN+rVV10": [-11.2, -7.3, -4.6], "optB88-vdW": [-10.2, -6.5, -3.9], "RPBE": [-12.1, -8.0, -5.2], "range": [2.5, 2.0, 1.7], "range_without_RPBE": [1.6, 1.3, 1.1]}}}, "in_rev-vdW-DF2": {"apart": {"Ta(CH3)3(NH3)Cl2*": "Ta to 1 N and 4 Ta; C to 1 Ta; Cl to 1 Ta (×2)", "Ta(CH3)2(NH3)Cl2*": "Ta to 1 N and 2 Ta; Cl to 2 Ta; Cl to 1 Ta", "CH3*": "C to 1 Ta"}, "along_the_path": {"before": {"eV_against_the_top_on_the_structures_mesh": -0.31, "parting_Ta1–C2_Å": 2.42, "bonded": "Ta to 1 N and 3 Ta; C to 1 Ta (×2); Cl to 1 Ta"}, "top": {"eV_against_the_top_on_the_structures_mesh": 0.0, "parting_Ta1–C2_Å": 3.29, "bonded": "Ta to 1 N and 4 Ta; C to 1 Ta (×2); H to 1 Ta; Cl to 1 Ta"}, "after": {"eV_against_the_top_on_the_structures_mesh": -0.47, "parting_Ta1–C2_Å": 4.06, "bonded": "Ta to 1 N and 4 Ta; C to 2 Ta; C to 1 Ta; H to 1 Ta; Cl to 1 Ta"}}, "at_the_top": {"bonds_to_the_slab_Å": {"Ta1–N(s)": [2.33], "Ta1–Ta(s)": [3.0, 3.16, 3.39, 3.56], "C2–Ta(s)": [2.25], "C6–Ta(s)": [2.42], "H9–Ta(s)": [2.18], "Cl14–Ta(s)": [2.4]}, "own_bonds_Å": {"Ta1–C6": 2.32, "Ta1–C10": 2.27, "Ta1–Cl14": 2.69, "Ta1–Cl15": 2.46, "Ta1–N16": 2.27}, "bader_charge_e": -0.75, "bader_charges_e": {"Ta1": 1.79, "C2": -0.52, "C6": -0.57, "C10": -0.35, "Cl14": -0.6, "Cl15": -0.61, "N16": -1.08}, "work_function_eV": {"clean": 4.28, "with_it": 4.67}, "d_band_centre_of_the_bonded_atoms_when_clean_eV": 0.9, "largest_move_of_a_slab_atom_Å": 0.25, "wavenumbers_cm-1": "130i 46 59 81 92 106 137 147 156 160 216 218 220 251 264 270 288 301 329 345 370 386 396 434 456 487 529 541 667 692 702 724 748 1157 1193 1219 1248 1327 1358 1367 1387 1396 1412 1564 1576 2713 2879 2915 2922 2941 2976 2983 3008 3048 3272 3366 3409", "structure_Å": "Ta1 0.00 0.00 1.62; C2 -1.01 -3.13 1.57; H3 -2.10 -3.35 1.61; H4 -0.77 -2.60 2.50; H5 -0.46 -4.08 1.68; C6 -2.30 -0.24 1.70; H7 -2.01 -1.05 2.39; H8 -2.82 0.53 2.29; H9 -3.12 -0.79 1.15; C10 -0.53 0.40 3.79; H11 0.30 0.89 4.32; H12 -0.68 -0.58 4.28; H13 -1.44 1.00 3.95; Cl14 -0.95 2.51 1.81; Cl15 1.56 -1.41 2.90; N16 1.78 1.33 2.07; H17 1.65 2.33 1.86; H18 2.58 0.99 1.52; H19 2.01 1.22 3.06; Ta(s) 0.84 0.29 -1.24; Ta(s) -2.48 0.21 -0.68; Ta(s) -0.41 -2.35 -0.45; Ta(s) -0.36 2.85 -0.48; N(s) 1.22 -1.27 0.09"}}, "run_times": ["a search for a fragment's poses with the learned potential PET-MAD (115 atoms): 1,568 s on 16 vCPUs (AMD EPYC).", "a search for a step's saddles with the learned potential PET-MAD, 2 runs (115 atoms): 2,347 to 3,707 s each on 16 vCPUs (AMD EPYC).", "rev-vdW-DF2 search for a saddle and its ends in our DFT code, with the learned potential PET-MAD choosing the steps, 3 runs (115 atoms): 1,409 to 14,301 s each on 16 vCPUs (Intel Xeon).", "rev-vdW-DF2 relaxation of a slab in our DFT code (96 atoms): 72 s on 16 vCPUs (AMD EPYC).", "rev-vdW-DF2 single point on a slab in our DFT code, with a search for lower electronic states, 3 runs (96 to 115 atoms): 88 to 809 s each on 16 vCPUs (AMD EPYC, Intel Xeon).", "r²SCAN+rVV10 single point on a slab in our DFT code, with a search for lower electronic states, 2 runs (96 to 115 atoms): 280 to 409 s each on 16 vCPUs (AMD EPYC).", "optB88-vdW single point on a slab in our DFT code, with a search for lower electronic states, 2 runs (96 to 115 atoms): 127 to 238 s each on 16 vCPUs (Intel Xeon).", "RPBE single point on a slab in our DFT code, with a search for lower electronic states, 2 runs (96 to 115 atoms): 103 to 108 s each on 16 vCPUs (AMD EPYC, Intel Xeon).", "searches for saddles and their ends with a learned potential, and not DFT (115 atoms): 49 s on one shared H100.", "rev-vdW-DF2 force constants of an adsorbate by finite differences in our DFT code, 4 runs (115 atoms): 705 to 3,337 s each on 16 vCPUs (AMD EPYC, Intel Xeon)."]}